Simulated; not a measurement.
{"formula": "YOs2Si2", "space_group": "I4/mmm", "property": "electric field gradients and quadrupole couplings", "method": {"name": "r²SCAN", "program": "dft", "known_error": "These runs use's own PAW data, which differ from the ground state's."}, "notes": ["The gradients are for atoms at rest. Vzz is the tensor's principal value of largest size. A coupling is the size of eQVzz/h, for the isotope's tabulated quadrupole moment Q (Stone, IAEA, INDC(NDS)-0833, 2021).", "Spin–orbit coupling is left out, which can move the gradients at and beside Os. In our tests it moved some heavy elements' by next to nothing, and Bi's in Bi₂Se₃ by over half.", "We haven't compared a gradient at Os with measurement, so the known error doesn't cover it."], "caution": "Some of these results are doubtful; see the notes after them.", "values": {"sites": {"Y": {"Vzz_1e21_V_per_m2": -9.27, "asymmetry": 0.0}, "Os": {"Vzz_1e21_V_per_m2": 18.4, "asymmetry": 0.0, "Vzz_axis": "along c", "isotope": "189Os", "quadrupole_coupling_size_MHz": 382, "highest_NQR_line_MHz": 191}, "Si": {"Vzz_1e21_V_per_m2": 1.88, "asymmetry": 0.0}}}, "structure": {"cell": {"a": 4.164, "c": 9.621}, "sites": [["Y", "2a", 0, 0, 0], ["Os", "4d", 0, 0.5, 0.25], ["Si", "4e", 0, 0, 0.3704]], "relaxed_in": "r²SCAN", "starting_structure": "a calculated one from the Materials Project"}, "ground_state": {"method": "r²SCAN", "program": "dft", "energy_above_hull_meV_per_atom": 0, "magnetic_order": "none"}, "notes_on_the_results": {"notes": ["By Löwdin's projections in the DFT code, Os's d orbitals hold 7.28 electrons, and dxy + dx²−y² − (dxz + dyz)/2 − dz² is −0.18, with z along the axis of Vzz. These counts move charge from anions to cations, so they compare only between sites with like neighbours, and to about 0.03 electron. A positive imbalance makes Vzz more positive, but uneven p orbitals, which aren't counted, often outweigh it.", "At Y and Si, a coarser mesh of k-points may change the gradient by up to a quarter, or by 0.04 × 10²¹ V/m² where it is small."]}, "run_times": {"this_property": ["r²SCAN single point with electric field gradients (5 atoms, 4,800 k-points): 18 s on 4 vCPUs (Intel Xeon).", "r²SCAN single point with electric field gradients on a coarser k-mesh as a check (5 atoms, 2,304 k-points): 12 s on 4 vCPUs (Intel Xeon).", "r²SCAN single point (5 atoms, 1,125 k-points): 7 s on 4 vCPUs (AMD EPYC).", "Together these used 2.5 vCPU-minutes."]}}